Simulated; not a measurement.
{"formula": "K2UPuSe4", "space_group": "P2/m", "property": "magnetic ground state among collinear orders", "method": {"name": "r²SCAN+rVV10", "program": "dft", "known_error": "On compounds of Ce, Yb and the actinides in our tests, it told rightly whether a magnet has a net moment or is an antiferromagnet in 29 of 41, and gave moments to 30 of 43 that have no magnetic order. Its competing phases and elements may have used any of our builds. Put on one zero, their energies agreed within 0.13 meV per atom in nine of ten, but about one magnetic run in fifty ended in another state."}, "notes": ["The moments are spins alone, and a site's is that within a sphere whose radius is about 0.4 of its atom's shortest bond.", "A label such as Se1 counts that element's sites, in the structure's order.", "A partly filled 5f shell has several states in r²SCAN, and a calculation can end in one that is up to 0.1 eV per atom above the lowest, with another gap and another ranking of the magnetic orders.", "The moments on uranium and plutonium are the spins alone, without the orbital moment, which opposes the spin and is usually as large or larger. The real moments on uranium and plutonium, and their order, may be quite different, or they may vanish. With five 5f electrons plutonium's real moment is about 1 μB at most, and with six it is zero, so a larger spin here doesn't mean a larger real moment.", "r²SCAN+rVV10 can give a metal moments that are too large, or that the real one lacks, and can choose the wrong order."], "caution": "Some of these results are doubtful; see the notes after them.", "values": {"magnetic_order": "antiferromagnetic", "kind_of_order_is_decided_in_this_method": true, "net_moment_μB_per_formula_unit": 0.0, "site_moments_μB": {"U": [2.6, -2.6], "Pu": [4.94, -4.94], "Se1": [0.06, -0.06], "Se2": [0.06, -0.06]}, "list_of_orders": [{"order": "the ground state's order (spins opposed in none of the U–U pairs at 4.31 Å, none of the Pu–Pu pairs at 4.31 Å, none of the Pu–U pairs at 4.31 Å, none of the U–U pairs at 7.47 Å and half of the Pu–U pairs at 7.92 Å)", "energy_meV_per_magnetic_atom": -30}, {"order": "spins opposed in none of the U–U pairs at 4.31 Å, none of the Pu–Pu pairs at 4.31 Å, none of the Pu–U pairs at 4.31 Å, none of the U–U pairs at 7.47 Å and all of the Pu–U pairs at 7.92 Å", "energy_meV_per_magnetic_atom": -29}, {"order": "spins opposed in none of the U–U pairs at 4.31 Å, all of the Pu–Pu pairs at 4.31 Å, half of the Pu–U pairs at 4.31 Å, all of the U–U pairs at 7.47 Å and half of the Pu–U pairs at 7.92 Å", "energy_meV_per_magnetic_atom": -11.7}, {"order": "Pu opposed to U (spins opposed in none of the U–U pairs at 4.31 Å, none of the Pu–Pu pairs at 4.31 Å, all of the Pu–U pairs at 4.31 Å, none of the U–U pairs at 7.47 Å and all of the Pu–U pairs at 7.92 Å)", "energy_meV_per_magnetic_atom": 0}, {"order": "spins opposed in all of the U–U pairs at 4.31 Å, all of the Pu–Pu pairs at 4.31 Å, half of the Pu–U pairs at 4.31 Å, all of the U–U pairs at 7.47 Å and half of the Pu–U pairs at 7.92 Å", "energy_meV_per_magnetic_atom": 0.3}]}, "structure": {"cell": {"a": 7.439, "b": 4.294, "c": 7.943, "beta": 108.19}, "sites": [["K", "1a", 0, 0, 0], ["K", "1e", 0.5, 0.5, 0], ["U", "1f", 0, 0.5, 0.5], ["Pu", "1g", 0.5, 0, 0.5], ["Se", "2m", 0.2362, 0, 0.7122], ["Se", "2n", 0.2617, 0.5, 0.2885]], "relaxed_in": "r²SCAN+rVV10", "starting_structure": "a calculated one from the Alexandria database"}, "ground_state": {"method": "r²SCAN+rVV10", "program": "dft", "energy_above_hull_meV_per_atom": 0}, "notes_on_the_results": {"notes": ["By their coarse meshes of k-points, the list's energies can be several meV off.", "Spins are parallel out to 7.44 Å, and opposed in half of the Pu–Pu pairs at 7.94 Å and in half of the Pu–U pairs at 7.94 Å. The spins form (001) layers 7.5 Å apart, two up and two down.", "This is the lowest state found from ten collinear starts. The list's distances and energies, per U or Pu atom, are from rougher runs with fewer k-points, on the structure relaxed from parallel spins. With the two compared states relaxed and with the full k-points, this state lies 30 meV per U or Pu atom below the state that parallel spins led to. Some spins of a parallel start turned over by themselves, so there is no relaxed parallel state to compare with. The list leaves out further states, from −5.9 up.", "In its magnetic order, a distortion shifts atoms by up to 0.02 Å, which is averaged out in the structure that is given.", "r²SCAN puts the filled 5f levels of uranium and plutonium too high and the empty ones too low, which can close a gap.", "A further run with spin–orbit coupling didn't finish."]}}